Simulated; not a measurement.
{"formula": "ScTa2O6", "space_group": "P321", "property": "magnetic ground state among collinear orders", "method": {"name": "r²SCAN", "program": "dft", "known_error": "On oxides and halides that come out as metals without a U in our tests, it told rightly whether a magnet has a net moment or is an antiferromagnet in 25 of 44, and gave moments to 32 of 38 that have no magnetic order. Its competing phases and elements may have used any of our builds. Put on one zero, their energies agreed within 0.13 meV per atom in nine of ten, but about one magnetic run in fifty ended in another state."}, "notes": ["The moments are spins alone, and a site's is that within a sphere whose radius is about 0.4 of its atom's shortest bond.", "A label such as Sc1 counts that element's sites, in the structure's order.", "The values with spin–orbit coupling rest on a further run, with no atom moved and the spins started along c. All the others leave it out.", "The polarisation is averaged over about 0.1 eV.", "Without a U, r²SCAN can turn an insulating oxide or halide with moments into a metal.", "r²SCAN can give a metal moments that are too large, or that the real one lacks, and can choose the wrong order."], "caution": "Some of these results are doubtful; see the notes after them.", "values": {"magnetic_order": "ferromagnetic", "kind_of_order_is_decided_in_this_method": true, "net_moment_μB_per_formula_unit": 0.95, "magnetisation_T": 0.11, "site_moments_μB": {"Sc1": 0.04, "Sc2": 0.08, "Ta1": 0.15, "Ta2": 0.21}, "spin_polarisation_at_fermi_level_percent": 62, "with_spin_orbit": {"sizes_of_spin_moments_μB": {"Ta": 0.17}, "net_spin_moment_μB_per_formula_unit": 0.88}, "without_it_on_the_same_k_points": {"sizes_of_spin_moments_μB": {"Ta": 0.18}, "net_spin_moment_μB_per_formula_unit": 0.95}, "list_of_orders": [{"order": "parallel spins", "energy_meV_per_magnetic_atom": 0}, {"order": "spins opposed in 2/3 of the Ta2–Ta2 pairs at 5.30 Å", "energy_meV_per_magnetic_atom": 5.1}, {"order": "no moments", "energy_meV_per_magnetic_atom": 12.6}]}, "structure": {"cell": {"a": 8.858, "c": 4.58}, "sites": [["Sc", "1a", 0, 0, 0], ["Sc", "2d", "1/3", "2/3", 0.4942], ["Ta", "3e", 0.6423, 0, 0], ["Ta", "3f", 0.3097, 0, 0.5], ["O", "6g", 0.1006, 0.5382, 0.743], ["O", "6g", 0.1099, 0.8752, 0.7661], ["O", "6g", 0.2066, 0.7778, 0.2619]], "relaxed_in": "r²SCAN", "starting_structure": "a calculated one from the Alexandria database"}, "ground_state": {"method": "r²SCAN", "program": "dft", "energy_above_hull_meV_per_atom": 101}, "notes_on_the_results": {"notes": ["By their coarse meshes of k-points, the list's energies can be several meV off.", "This is the lowest state found from ten collinear starts. The list's distances and energies, per Ta, are from rougher runs with fewer k-points, on the structure relaxed from parallel spins. With the two compared states relaxed and with the full k-points, the best other state, which has no moments, lies 5.2 meV per Ta higher.", "The ground state's Fermi level lies about 0.5 eV above a gap of about 3.6 eV, with 3 electrons between them for every 27 atoms. It isn't a half-metal: the minority spin has a gap of 4.11 eV, but the Fermi level lies 0.05 eV above it."]}}